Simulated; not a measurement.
{"material": "amorphous SiO₂/largely crystalline HfO₂ with an oxide layer of 50% Ag and 50% V", "family": "dipole layers between amorphous silica and largely crystalline hafnia", "design": {"dopant": "Ag", "codopant": "V", "share": 50}, "added_cations_1e14_per_cm2": {"Ag": 3.63, "V": 3.63}, "method": "Learned potentials made this structure. NEP89 quenched the two films, and PET-MAD relaxed them, and then, with every mass set to 25 u, melted the middle of the stack at 5000 K, held it at 3200 K for 4.5 ps, cooled it to 1400 K in 9 ps and then to 100 K, and relaxed it. r²SCAN at 500 eV (PAW, Γ point, dipole correction) then relaxed it for up to 12 steps, towards 0.12 eV/Å. Atoms tagged 0 stayed where the potentials put them, and those tagged 2 moved as one body. The undoped stacks' and crystalline oxides' values were calculated beforehand in the DFT code, with the same PAW files. A threshold shift is the vacuum step of a blank, which is the same stack with a layer of HfO₂, less this stack's.", "check_against_measurements": "This method missed its check: for six elements, differences between mean shifts were 0.32 V off, where 0.25 was allowed and predicting no change gives 0.44. That supports a large change's direction, and not its size. The other quantities are unchecked. No measured shift was compared for Ag. No measured shift was compared for V.", "limits": "There is no silicon channel, gate metal or fixed charge, and the layer was put at the interface by hand. The potentials have no explicit long-range electrostatics. PET-MAD's energies favour large dipoles more than r²SCAN's do, so it probably exaggerates differences between layers. The slab's free faces can set its gap. The melt's height is fixed by an assumed volume for each oxide, which the added thickness mostly repeats.", "note": "This is one small glass. Its step scatters from glass to glass by 0.6 to 1.2 V, depending on the layer, so only the mean of many is a prediction. A state's shares are as the DFT code divides it among the atoms, and another division would give other shares.", "zero_of_the_shifts": "The blank only adds HfO₂ to HfO₂, which should shift nothing, yet its vacuum step lies 0.26 ± 0.05 V from that of the stack with no layer, for an unknown cause. So the zero of these shifts is unsure by about that much, and those from the blank were mostly more negative than the measured ones.", "threshold_shift_of_all_cells_V": {"mean": -0.588, "standard_error": 0.077, "cells": 123, "mean_from_the_stack_with_no_layer": -0.32}, "r2SCAN": {"vacuum_step_hafnia_less_silica_eV": -1.433, "slab_gap_eV": 2.004, "highest_filled_state_shares": {"O": 0.37, "Si": 0.01, "Hf": 0.01, "V": 0.04, "Ag": 0.57}, "lowest_empty_state_shares": {"O": 0.24, "Si": 0.01, "Hf": 0.01, "V": 0.73, "Ag": 0.01}, "threshold_shift_V": 0.143, "largest_force_left_eV_per_angstrom": 0.089, "dopants": {"Ag": {"effective_coordination_number": 2.91, "oxygen_bond_angstrom": 2.305, "share_of_its_oxygens_on_Si": 0.29, "share_of_its_oxygens_on_Hf": 0.64}, "V": {"effective_coordination_number": 3.85, "oxygen_bond_angstrom": 1.716, "share_of_its_oxygens_on_Si": 0.31, "share_of_its_oxygens_on_Hf": 0.44}}, "Si_O_Si_bridges": 44, "oxygens_on_one_Si": 8, "O_O_bonds": 0}, "structure_from_the_learned_potentials": {"cell_angstrom": [10.5, 10.5, 29.0], "elements": "O O O Si O Si Si Si Si O O O Si O O Si O O Si O Si O O Si O Si O Si O Si O O O O O Si O O Si O Si O O O O O O Si O O O O O O O Si O Si Si Si Si O Si O O O O O Si O O O O Hf O Hf Hf O O O O O O O O O Hf Hf O O O Hf O Hf O O O O Hf O Hf O O O Hf O Hf Hf O O O O Hf Hf Hf O Hf Hf O Hf O O O Hf Hf Hf O O O Hf O Hf O O O O O O O O Hf O O O O V O O O O V O O Ag O V O V Ag Ag O Ag O O", "tags": "10100111100101111100001100001000111111010101001000010001111010110101010022122122122221112121112222212211211121221221111211112212122111212111122211111111111111111111", "positions_angstrom": [[3.117, 5.795, 9.698], [8.64, 5.703, 7.471], [2.298, 9.888, 9.176], [5.654, 4.928, 6.662], [6.681, 10.021, 8.771], [5.987, 0.923, 9.038], [10.289, 5.04, 13.416], [0.937, 7.419, 12.092], [1.812, 4.927, 9.173], [6.353, 4.644, 8.108], [8.553, 8.902, 7.353], [9.661, 2.436, 10.105], [1.719, 0.686, 8.452], [6.698, 1.11, 13.117], [7.603, 6.37, 11.842], [8.639, 1.207, 10.241], [4.635, 0.611, 9.869], [8.813, 0.724, 11.758], [2.967, 1.622, 5.883], [2.766, 3.223, 5.572], [8.082, 9.222, 8.85], [2.188, 3.916, 7.941], [8.045, 8.068, 9.971], [0.681, 2.595, 10.638], [8.873, 7.211, 5.324], [7.969, 4.474, 8.318], [9.904, 9.843, 5.312], [2.728, 4.519, 6.526], [9.399, 4.44, 12.187], [0.227, 0.651, 5.853], [0.451, 7.987, 6.694], [4.494, 1.259, 5.39], [6.825, 3.805, 12.199], [9.078, 10.417, 9.37], [8.143, 4.623, 9.912], [2.886, 7.432, 9.549], [1.564, 1.75, 9.614], [7.619, 9.018, 12.526], [8.563, 2.838, 5.93], [5.634, 3.158, 14.482], [8.208, 5.837, 5.9], [7.12, 1.728, 9.904], [2.876, 1.287, 7.477], [6.713, 1.563, 16.505], [8.455, 3.114, 7.544], [5.592, 3.574, 5.796], [0.282, 3.94, 14.491], [9.53, 8.482, 6.14], [0.432, 0.506, 7.469], [6.58, 5.996, 5.853], [1.726, 0.815, 5.191], [1.654, 7.612, 10.652], [4.114, 5.325, 6.787], [0.811, 6.047, 8.48], [7.326, 1.817, 5.515], [8.29, 7.836, 11.574], [2.816, 0.032, 11.654], [7.993, 0.081, 12.982], [3.501, 10.023, 10.292], [1.43, 6.865, 7.228], [6.868, 2.712, 13.488], [1.761, 5.754, 6.077], [7.969, 4.8, 11.518], [1.15, 4.14, 10.402], [8.563, 4.352, 5.245], [1.623, 8.318, 13.271], [5.712, 1.647, 7.629], [4.022, 8.453, 10.153], [5.797, 2.002, 6.058], [9.879, 7.832, 11.875], [2.737, 7.598, 7.858], [9.898, 2.016, 5.549], [8.256, 3.069, 21.996], [9.729, 10.068, 23.38], [10.49, 7.623, 16.075], [9.731, 3.068, 23.38], [1.892, 8.318, 22.277], [6.741, 10.086, 18.083], [0.525, 4.816, 23.748], [3.005, 6.568, 21.992], [9.518, 1.649, 16.7], [5.726, 6.57, 21.799], [8.584, 1.319, 23.809], [3.333, 4.818, 23.806], [8.254, 6.571, 21.996], [1.679, 4.806, 20.237], [5.765, 3.158, 19.585], [2.549, 8.308, 18.04], [0.524, 8.318, 23.751], [4.489, 4.632, 19.76], [5.725, 10.068, 21.799], [5.524, 10.251, 19.66], [7.021, 4.882, 20.21], [0.501, 6.369, 19.62], [0.479, 3.067, 21.792], [5.773, 1.317, 23.755], [3.007, 3.068, 21.992], [8.585, 8.32, 23.809], [4.479, 3.067, 23.382], [3.915, 7.42, 19.11], [7.142, 1.319, 22.284], [3.332, 1.319, 23.806], [5.25, 3.544, 17.42], [1.755, 2.837, 17.973], [7.144, 4.819, 22.282], [3.943, 1.466, 16.417], [8.146, 5.063, 18.476], [0.32, 10.258, 19.639], [0.476, 10.067, 21.793], [9.767, 1.569, 19.485], [0.477, 6.568, 21.794], [8.586, 4.82, 23.808], [7.742, 8.294, 18.31], [7.14, 8.319, 22.286], [1.894, 4.816, 22.277], [7.836, 7.947, 16.191], [5.363, 6.359, 19.747], [2.931, 1.191, 18.136], [1.5, 6.559, 17.964], [4.476, 10.067, 23.383], [1.311, 8.363, 19.959], [8.979, 5.396, 16.64], [3.896, 9.863, 18.547], [9.89, 1.988, 14.843], [1.893, 1.318, 22.276], [9.73, 6.568, 23.38], [9.11, 6.975, 19.051], [5.774, 4.817, 23.753], [1.449, 10.195, 17.946], [4.477, 6.566, 23.383], [5.728, 3.067, 21.798], [8.198, 1.196, 18.134], [9.906, 4.564, 19.243], [6.628, 8.38, 20.078], [3.332, 8.318, 23.805], [6.912, 1.264, 20.109], [0.524, 1.319, 23.748], [4.463, 1.612, 19.419], [2.85, 8.351, 16.027], [9.186, 9.735, 18.599], [0.706, 3.071, 19.635], [3.004, 10.068, 21.993], [8.253, 10.069, 21.996], [5.772, 8.318, 23.758], [6.641, 6.486, 18.153], [2.31, 1.116, 13.046], [1.004, 5.895, 12.713], [8.268, 2.926, 14.203], [4.354, 7.682, 13.81], [3.318, 2.358, 13.174], [3.069, 8.627, 14.312], [8.948, 0.207, 14.265], [7.565, 3.138, 18.432], [6.131, 7.899, 14.914], [9.283, 6.175, 14.085], [5.357, 2.443, 16.174], [1.766, 1.246, 20.124], [9.126, 6.826, 15.704], [0.426, 9.711, 15.552], [4.254, 4.368, 12.864], [1.19, 1.054, 14.443], [1.14, 4.657, 16.626], [3.389, 10.246, 14.092], [0.947, 2.033, 12.113]]}, "structure_after_r2SCAN": {"cell_angstrom": [10.5, 10.5, 29.0], "elements": "O O O Si O Si Si Si Si O O O Si O O Si O O Si O Si O O Si O Si O Si O Si O O O O O Si O O Si O Si O O O O O O Si O O O O O O O Si O Si Si Si Si O Si O O O O O Si O O O O Hf O Hf Hf O O O O O O O O O Hf Hf O O O Hf O Hf O O O O Hf O Hf O O O Hf O Hf Hf O O O O Hf Hf Hf O Hf Hf O Hf O O O Hf Hf Hf O O O Hf O Hf O O O O O O O O Hf O O O O V O O O O V O O Ag O V O V Ag Ag O Ag O O", "tags": "10100111100101111100001100001000111111010101001000010001111010110101010022122122122221112121112222212211211121221221111211112212122111212111122211111111111111111111", "positions_angstrom": [[3.125, 5.799, 9.694], [8.64, 5.703, 7.471], [2.32, 9.88, 9.141], [5.654, 4.928, 6.662], [6.681, 10.021, 8.771], [5.997, 0.928, 9.034], [10.362, 5.05, 13.312], [0.968, 7.448, 12.037], [1.821, 4.93, 9.171], [6.353, 4.644, 8.108], [8.553, 8.902, 7.353], [9.676, 2.439, 10.072], [1.719, 0.686, 8.452], [6.744, 1.106, 13.079], [7.65, 6.368, 11.83], [8.655, 1.211, 10.207], [4.647, 0.622, 9.869], [8.843, 0.719, 11.716], [2.967, 1.622, 5.883], [2.766, 3.223, 5.572], [8.082, 9.222, 8.85], [2.188, 3.916, 7.941], [8.047, 8.07, 9.965], [0.686, 2.594, 10.628], [8.873, 7.211, 5.324], [7.969, 4.474, 8.318], [9.904, 9.843, 5.312], [2.728, 4.519, 6.526], [9.461, 4.433, 12.11], [0.227, 0.651, 5.853], [0.451, 7.987, 6.694], [4.494, 1.259, 5.39], [6.879, 3.796, 12.14], [9.085, 10.418, 9.342], [8.174, 4.631, 9.892], [2.907, 7.435, 9.53], [1.576, 1.731, 9.625], [7.655, 9.015, 12.517], [8.563, 2.838, 5.93], [5.668, 3.165, 14.376], [8.208, 5.837, 5.9], [7.136, 1.734, 9.886], [2.876, 1.287, 7.477], [6.794, 1.54, 16.349], [8.455, 3.114, 7.544], [5.592, 3.574, 5.796], [0.36, 3.95, 14.378], [9.53, 8.482, 6.14], [0.432, 0.506, 7.469], [6.58, 5.996, 5.853], [1.726, 0.815, 5.191], [1.666, 7.649, 10.599], [4.114, 5.325, 6.787], [0.811, 6.047, 8.48], [7.326, 1.817, 5.515], [8.319, 7.838, 11.559], [2.802, 0.027, 11.603], [8.039, 0.081, 12.946], [3.52, 10.018, 10.257], [1.43, 6.865, 7.228], [6.925, 2.714, 13.417], [1.761, 5.754, 6.077], [8.014, 4.804, 11.488], [1.172, 4.129, 10.394], [8.563, 4.352, 5.245], [1.669, 8.336, 13.212], [5.712, 1.647, 7.629], [4.05, 8.454, 10.13], [5.797, 2.002, 6.058], [9.912, 7.863, 11.83], [2.737, 7.598, 7.858], [9.898, 2.016, 5.549], [8.333, 3.037, 21.821], [9.806, 10.036, 23.205], [10.576, 7.616, 15.956], [9.808, 3.036, 23.205], [1.969, 8.286, 22.102], [6.806, 10.048, 17.913], [0.602, 4.784, 23.573], [3.082, 6.536, 21.818], [9.616, 1.678, 16.584], [5.803, 6.538, 21.624], [8.661, 1.287, 23.634], [3.41, 4.786, 23.632], [8.331, 6.539, 21.821], [1.752, 4.77, 20.062], [5.848, 3.132, 19.415], [2.631, 8.282, 17.901], [0.602, 8.287, 23.576], [4.586, 4.607, 19.612], [5.802, 10.036, 21.624], [5.61, 10.218, 19.494], [7.116, 4.858, 20.034], [0.575, 6.334, 19.454], [0.556, 3.035, 21.617], [5.85, 1.286, 23.58], [3.084, 3.036, 21.817], [8.662, 8.288, 23.634], [4.556, 3.035, 23.208], [4.024, 7.384, 18.918], [7.219, 1.287, 22.109], [3.409, 1.287, 23.631], [5.335, 3.529, 17.275], [1.842, 2.801, 17.804], [7.221, 4.787, 22.107], [4.021, 1.424, 16.259], [8.234, 5.031, 18.294], [0.403, 10.234, 19.47], [0.553, 10.035, 21.618], [9.851, 1.532, 19.334], [0.554, 6.537, 21.619], [8.662, 4.789, 23.633], [7.824, 8.267, 18.152], [7.217, 8.288, 22.111], [1.971, 4.785, 22.102], [7.909, 7.944, 16.033], [5.462, 6.33, 19.571], [3.013, 1.16, 17.983], [1.589, 6.533, 17.809], [4.553, 10.036, 23.208], [1.4, 8.332, 19.797], [9.057, 5.386, 16.469], [3.957, 9.835, 18.432], [9.969, 2.005, 14.732], [1.97, 1.287, 22.101], [9.807, 6.537, 23.205], [9.19, 6.944, 18.894], [5.851, 4.786, 23.578], [1.524, 10.168, 17.779], [4.554, 6.535, 23.208], [5.805, 3.035, 21.623], [8.278, 1.167, 17.987], [9.999, 4.533, 19.037], [6.718, 8.349, 19.913], [3.409, 8.286, 23.63], [7.001, 1.228, 19.939], [0.601, 1.287, 23.573], [4.558, 1.58, 19.252], [2.953, 8.335, 15.893], [9.267, 9.704, 18.442], [0.786, 3.045, 19.454], [3.081, 10.037, 21.818], [8.33, 10.037, 21.821], [5.849, 8.286, 23.583], [6.731, 6.456, 17.972], [2.352, 1.131, 12.989], [1.067, 5.914, 12.615], [8.324, 2.938, 14.135], [4.421, 7.642, 13.675], [3.355, 2.384, 13.051], [3.16, 8.619, 14.188], [9.026, 0.216, 14.203], [7.657, 3.106, 18.276], [6.196, 7.869, 14.77], [9.36, 6.193, 13.957], [5.426, 2.412, 16.044], [1.853, 1.217, 19.95], [9.206, 6.832, 15.57], [0.515, 9.702, 15.459], [4.27, 4.441, 12.884], [1.306, 1.067, 14.425], [1.312, 4.695, 16.434], [3.493, 10.238, 13.975], [0.928, 2.021, 12.11]]}, "run_times": ["melt and quench of 2 cells with the learned potential PET-MAD, 64 runs (164 atoms): 2,254 to 5,257 s each on 4 vCPUs (AMD EPYC, Intel Xeon).", "r²SCAN relaxation, 126 runs (164 atoms): 85 to 1,202 s each on 16 vCPUs (AMD EPYC, Intel Xeon).", "HSE06 single point, 4 runs (164 atoms): 884 to 1,703 s each on 16 vCPUs (Intel Xeon)."]}